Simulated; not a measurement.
{"formula": "ScPt", "space_group": "Pnma", "property": "orbital make-up of the electronic states", "method": {"name": "r²SCAN, with Löwdin's projections of the states", "program": "our DFT code", "known_error": "In our tests on 61 crystals, our DFT code and VASP agreed within 0.05 eV on a centre and 1 point on a share nine times in ten, but another choice of orbitals often changes a share by 10 to 60% of itself, and typically moves a centre by 0.1 eV, or by 0.3 for an early metal's d and 0.7 for a metal's p."}, "notes": ["Our DFT code projects the states on free atoms' orbitals, made orthogonal by Löwdin's method, and our own script averages over energy, so counts and shares are approximate.", "A shell's centre is the mean energy of the middle 80% of its filled states, over all its element's atoms, and its marks are the means around their 10% and 90% points. Its count includes its share of the bonds, so a formally empty shell has one too.", "Energies are from the Fermi level, and states are counted down to −12 eV, or −17 for Sc 3d. A shell may have gaps between its marks, so its centre is a mean and needn't be a level. Weight in a distant band can pull a mark far out, and the centre too.", "Densities of states are of both spins, and are converged to about 5%, except beside narrow peaks and in dips. Those at the Fermi level are averaged over about 0.1 eV, so beside a steep edge they take in its tail.", "The rest of the states lies in shells that aren't named, such as most elements' outer s, or in no orbital, as between the atoms. Most metals' empty p shells aren't projected on, so their neighbours' counts and shares take in part of that weight.", "The d shell of Sc is wide enough to take in part of the neighbours' states, so its weight in the filled states and at the Fermi level can be too high.", "These states are calculated without spin–orbit coupling, which would split Pt 5d."], "caution": "The crystal's structure or ground state is in some doubt; see the notes after the results.", "values": {"filled_shells": {"Sc 3d": {"electrons_per_atom": 1.8, "centre_eV": -2.63, "lower_mark_eV": -5.1, "upper_mark_eV": -0.3}, "Pt 5d": {"electrons_per_atom": 9.0, "centre_eV": -3.65, "lower_mark_eV": -5.0, "upper_mark_eV": -2.2}}, "states_at_the_fermi_level_per_eV_per_atom": 0.56, "mean_states_per_eV_per_atom_in_ranges_from_the_fermi_level": {"−1.5 to 0 eV": 0.38, "−0.3 to 0 eV": 0.55, "0 to 0.3 eV": 0.57, "0 to 1.5 eV": 0.67}, "shares_at_the_fermi_level_percent": {"Sc 3d": 62, "Pt 5d": 9, "the rest": 29}, "states_at_the_fermi_level_per_eV_per_atom_of_its_element": {"Sc 3d": 0.69, "Pt 5d": 0.1}}, "structure": {"cell": {"a": 6.362, "b": 4.421, "c": 5.263}, "sites": [["Sc", "4c", 0.1814, 0.25, 0.1454], ["Pt", "4c", 0.0418, 0.25, 0.6623]], "relaxed_in": "r²SCAN", "starting_structure": "a calculated one from the Alexandria database"}, "ground_state": {"method": "r²SCAN", "program": "our DFT code", "energy_above_hull_meV_per_atom": 14, "magnetic_order": "none"}, "notes_on_the_results": {"notes": ["Within 1.5 eV of the Fermi level the density of states, per eV and atom and averaged over about 0.1 eV, is highest (0.93) at +0.60 eV. Within 1.5 eV of the Fermi level it is lowest (0.21) at −1.15 eV.", "The remaining notes are on the crystal's structure and ground state.", "The crystal lies 14 meV per atom above another structure of this formula, one from OQMD in space group Cmcm."]}, "run_times": {"this_property": ["Our DFT code, r²SCAN single point with density of states (8 atoms, 336 k-points, 2,145-point k-mesh for the density of states): 20 s on 16 vCPUs (AMD EPYC)."]}}